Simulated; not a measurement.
{"formula": "Zr3Rh2AuZn3", "space_group": "P-62m", "property": "orbital make-up of the electronic states", "method": {"name": "r²SCAN, with Löwdin's projections of the states", "program": "our DFT code", "known_error": "In our tests on 61 crystals, our DFT code and VASP agreed within 0.05 eV on a centre and 1 point on a share nine times in ten, but another choice of orbitals often changes a share by 10 to 60% of itself, and typically moves a centre by 0.1 eV, or by 0.3 for an early metal's d and 0.7 for a metal's p."}, "notes": ["Our DFT code projects the states on free atoms' orbitals, made orthogonal by Löwdin's method, and our own script averages over energy, so counts and shares are approximate.", "A shell's centre is the mean energy of the middle 80% of its filled states, over all its element's atoms, and its marks are the means around their 10% and 90% points. Its count includes its share of the bonds, so a formally empty shell has one too.", "In our tests against measurement (in arXiv:1505.05245 and arXiv:2007.11150), r²SCAN put the d states of Zn and Cd 1.6 to 3.2 eV too high.", "Energies are from the Fermi level, and states are counted down to −12 eV, or −17 for Zr 4d and Zn 3d. A shell may have gaps between its marks, so its centre is a mean and needn't be a level. Weight in a distant band can pull a mark far out, and the centre too.", "Densities of states are of both spins, and are converged to about 5%, except beside narrow peaks and in dips. Those at the Fermi level are averaged over about 0.1 eV, so beside a steep edge they take in its tail.", "The rest of the states lies in shells that aren't named, such as most elements' outer s, or in no orbital, as between the atoms. Most metals' empty p shells aren't projected on, so their neighbours' counts and shares take in part of that weight.", "These states are calculated without spin–orbit coupling, which would split Au 5d."], "structure": {"cell": {"a": 7.272, "c": 3.376}, "sites": [["Zr", "3f", 0.4054, 0, 0], ["Rh", "2d", "1/3", "2/3", 0.5], ["Au", "1a", 0, 0, 0], ["Zn", "3g", 0.7258, 0, 0.5]], "relaxed_in": "r²SCAN", "starting_structure": "a calculated one from the Open Quantum Materials Database"}, "values": {"filled_shells": {"Zr 4d": {"electrons_per_atom": 3.2, "centre_eV": -2.29, "lower_mark_eV": -5.3, "upper_mark_eV": -0.3}, "Rh 4d": {"electrons_per_atom": 8.4, "centre_eV": -2.95, "lower_mark_eV": -4.2, "upper_mark_eV": -1.6}, "Au 5d": {"electrons_per_atom": 9.7, "centre_eV": -5.33, "lower_mark_eV": -7.1, "upper_mark_eV": -4.0}, "Zn 3d": {"electrons_per_atom": 9.9, "centre_eV": -7.33, "lower_mark_eV": -7.6, "upper_mark_eV": -6.7}}, "states_at_the_fermi_level_per_eV_per_atom": 0.64, "mean_states_per_eV_per_atom_in_ranges_from_the_fermi_level": {"−1.5 to 0 eV": 0.56, "−0.3 to 0 eV": 0.66, "0 to 0.3 eV": 0.56, "0 to 1.5 eV": 0.52}, "shares_at_the_fermi_level_percent": {"Zr 4d": 54, "Rh 4d": 13, "Au 5d": 1, "Zn 3d": 1, "the rest": 31}, "states_at_the_fermi_level_per_eV_per_atom_of_its_element": {"Zr 4d": 1.04, "Rh 4d": 0.36, "Au 5d": 0.061, "Zn 3d": 0.01}}, "ground_state": {"method": "r²SCAN", "program": "our DFT code", "energy_above_hull_meV_per_atom": 15, "magnetic_order": "none"}, "notes_on_the_results": {"notes": ["Within 1.5 eV of the Fermi level the density of states, per eV and atom and averaged over about 0.1 eV, is highest (0.93) at +1.30 eV. It stays above half of that from +1.07 to +1.48 eV. Within 1.5 eV of the Fermi level it is lowest (0.29) at +0.70 eV."]}, "run_times": {"this_property": ["Our DFT code, r²SCAN single point with density of states (9 atoms, 396 k-points, 2,299-point k-mesh for the density of states): 22 s on 16 vCPUs (AMD EPYC)."]}}